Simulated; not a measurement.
{"formula": "Ba2NdSbO6", "space_group": "R-3", "property": "point defect", "of": {"defect": "Si on Sb's site"}, "method": {"name": "HSE06 supercell at one k-point, with the atoms held where r²SCAN left them after a search in PBEsol, and corrected for its size", "program": "VASP 6.6.1, with our DFT code for the band gap and the permittivities, and pydefect 0.10.1 for the correction", "known_error": "Only two deep acceptors' levels were checked, which were 0.06 and 0.13 eV deeper than measured; it binds localised holes less deeply than our study in r²SCAN, by up to 2 eV in the widest gaps."}, "notes": ["Charges from +3 to −1 were calculated, in a supercell of 60 atoms whose images lie 10.5 Å apart. There, at one mean-value k-point, away from Γ, VASP relaxed 18 defect structures with PBEsol, and then, with r²SCAN, the best at each charge that the defect held. A relaxation stops, often at its first step in the second functional, once it is predicted to gain under 4 meV more in the first or 8 meV in the second, and that gain is counted. One that runs out of steps may have up to 50 meV left. The size correction (after Kumagai and Oba) uses a static permittivity of 21 to 26 by axis.", "Only the nearest neighbours are listed, so longer bonds may be left out.", "The remaining notes are on the crystal's structure and ground state.", "Nd is calculated as trivalent, with its 4f electrons held in the core, so their moment and levels are left out. Its PAW file is pslibrary's, regenerated with an added f projector that was set by agreement with VASP.", "The gap in r²SCAN is usually too narrow, but the 4f levels that are left out, above all Pr's and Tb's, can really lie inside a wide gap, and make the real one narrower still.", "The ground state's values with spin–orbit coupling are our DFT code's without it, plus the changes that VASP finds in r²SCAN, since our DFT code can't add it with our PAW files that hold 4f electrons in the core."], "caution": "Some of these results are doubtful; see the notes after them.", "values": {"host_band_gap_eV": 5.73, "stable_charges": null, "transition_levels": [{"charges": "+2/0", "above_valence_band_eV": null, "below_conduction_band_eV": null}, {"charges": "0/-1", "above_valence_band_eV": 1.35, "below_conduction_band_eV": 4.38}]}, "structure": {"cell": {"a": 6.087, "c": 14.798}, "sites": [["Ba", "6c", 0, 0, 0.251], ["Nd", "3a", 0, 0, 0], ["Sb", "3b", 0, 0, 0.5], ["O", "18f", 0.0273, 0.4727, 0.2443]], "relaxed_in": "r²SCAN", "starting_structure": "a calculated one from the Materials Project"}, "ground_state": {"method": "r²SCAN", "program": "our DFT code", "energy_above_hull_meV_per_atom": 0, "magnetic_order_without_4f_moments": "none"}, "notes_on_the_results": {"notes": ["VASP then ran HSE06 on six of the defect's structures and on the perfect cell, with the atoms held. Those are the states that were stable in r²SCAN or might become so, and the hybrid hasn't tested any other charge. The valence-band top is the perfect cell's highest level, moved by r²SCAN's step from its k-point to the true top, and the gap of 5.7 eV is HSE06's by our DFT code. These values leave out spin–orbit coupling, which hardly changes the ground state's gap. The 4f electrons of Nd are held in the core, so any band edge, level or trapping that they would bring is left out.", "The study in r²SCAN has these doubts. At a charge of +1, but for the move of the valence-band top to HSE06's, holes are bound hardly more deeply than in the perfect crystal, if at all, and may lie on the host. So that charge isn't counted. By this method a hole also traps itself in the perfect crystal, by 0.48 eV, so no more than the rest of its depth binds it to the defect. Whether a charge more positive than 0 is stable isn't known, since that turns on an energy that this method can't give. The hybrid ran only on its structures, so a level beside a charge of +1 isn't settled here either.", "As the Fermi level rises through the gap, the defect's charge seems to go from +2 to 0, then −1. (+2/0) isn't settled, and came out 1.14 eV above the valence-band top and 4.59 eV below the conduction-band bottom. It takes more than one electron at once (negative U), and there the charge +1 lies 0.40 eV higher. (0/−1) lies 1.35 eV above the valence-band top and 4.38 eV below the conduction-band bottom.", "Counting from the valence-band top, the study from r²SCAN's energies, in the same gap, has (+3/+2) at 0.31 eV; (+2/+1) at 0.99 eV; (+1/0) unsettled at 1.20 eV; (0/−1) at 1.53 eV. That study's energy at a charge of 0 isn't plain r²SCAN's, whose self-interaction tends to spread a carrier. The trapped hole's energy is taken from its orbital, as calculated in the same structure without that carrier. Not all of that study's levels are settled.", "At a charge of −1, it has 6 O at 1.87 Å, where Sb had 6 O at 2.00 Å. At a charge of 0, with one unpaired electron and 89% of the atoms' spin on two O, it has 6 O at 1.80 to 1.88 Å, where Sb had 6 O at 2.00 Å. At a charge of +2, with one unpaired electron and 76% of the atoms' spin on three O, it has 6 O at 1.69 to 2.01 Å, where Sb had 6 O at 2.00 Å, and lies 0.3 Å off the site, and 2 O atoms have moved 0.7 Å off their sites, and two O have formed a bond of 1.48 Å.", "With self-interaction taken out, the study in r²SCAN traps a hole 1.53 eV from the valence-band top, at a charge of 0. Methods can differ by half an eV or more on such a carrier, even on one structure.", "HSE06 often makes so wide a gap too narrow, by a few tenths of an eV or, in the widest, by over 2 eV, so levels may lie further from one edge or both than is given, and one just inside the true gap may be missed."]}, "run_times": {"this_property": ["Our DFT code, r²SCAN single point (10 atoms, 4×4×4 k-mesh): 4 s on 4 vCPUs (AMD EPYC).", "Our DFT code, HSE06 single point with band energies (10 atoms, 3×3×3 k-mesh, bands at 1 k-point): 17 s on 16 vCPUs (Intel Xeon).", "Our DFT code, r²SCAN single point with band energies (10 atoms, 5×5×5 k-mesh, bands at 4 k-points): 8 s on 4 vCPUs (Intel Xeon).", "Our DFT code, r²SCAN DFPT Γ-point phonons, permittivity and Born charges with their ground state (10 atoms, 4×4×4 k-mesh, 4×4×4 k-mesh for the field's response in a reduced basis, 8×8×8 k-mesh for the sum of the electric susceptibility): 2.8 min on 16 vCPUs (AMD EPYC).", "pydefect, finite-size charge corrections, 31 runs: 1 to 3 s each on 4 vCPUs (AMD EPYC), summing to 79 s.", "Its runs, timed or not, include those on the perfect crystal, and the semilocal search for the defect's structures."]}}